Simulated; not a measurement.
{"material": "amorphous Ti₀.₉Ta₀.₁O₂.₀₅ on monolayer MoSe₂", "family": "amorphous insulators on monolayer channels", "design": {"channel": "MoSe2", "host": "Ti", "guest": "Ta", "share": 0.1, "nitrogen": 0}, "what": "one periodic stack of amorphous Ti₀.₉Ta₀.₁O₂.₀₅ and monolayer MoSe₂, with two interfaces", "formula": "Mo12Ta4Ti36H8O86Se24", "method": "A stack is periodic, with one perfect trigonal prismatic sheet of 12 formula units between the two faces of a film of the insulator. The film was melted and quenched alone by the learned potential PET-MAD, with every mass set to 25 u, and four hydrogens on each face, which extra anions balance (two H₂O in an oxide). Restraints kept it within 21 Å, the anions apart, and each hydrogen on an anion near its face. That potential, with D3's dispersion, laid the sheet on the film and set the stack's height. Then r²SCAN+rVV10 relaxed its atoms for up to about eight steps at Γ, and r²SCAN at one other k-point lined up the sheet and the film's middle by the potentials at their atoms. The insulator's edges are medians over 6 cells of the glass alone, which PET-MAD quenched and r²SCAN relaxed. They are from PBE0 with 1/ε∞ of exact exchange, in one snapshot of PET-MAD's zero-point and 300 K vibrations. The sheet is cut from the 2H crystal, as r²SCAN+rVV10 relaxes that. Its edges are the free sheet's in HSE06, each moved as spin–orbit coupling moves r²SCAN's. The code is our DFT code, but for the crystal, the spin–orbit shifts and the glass's ε∞, which are VASP's.", "check_against_measurements": {"summary": "This method failed its check, against 20 barriers for holes by photoemission on MoS₂ and WS₂ of one or more layers. A change of insulator was 1.31 eV off (root mean square), where 0.5 was allowed and predicting no change gives 1.28. The values were 1.0 eV off, and the worst, one each of TiO₂ and ZnO, 2.5 eV. Three changes of channel on silica were 0.95 eV off, against 0.57. Six conduction edges by internal photoemission were from 0.4 eV too low to 1.4 eV too high. These figures are from before hydrogen was tethered to the anions in the melt. The channel's gap, which the barrier for electrons subtracts, is unchecked, as are the density, the permittivity and the bonds.", "properties": {}}, "caveats": ["The barriers rest on the dipoles of the film's faces, which the potential and the assumed amount of hydrogen set, and the standard errors leave that out. The potential feels no long-range field, and nothing keeps a film unpolarised. So a stack's barriers are for the film's middle, between faces whose own can differ by 2 eV. An insulator that is grown on a sheet may meet it quite differently, and its screening of the sheet's gap isn't included.", "A stack has a gap if r²SCAN gives it over 0.3 eV at its one k-point. The others are averaged in, and the mean is unsound if they are the majority.", "By our own rule, a cell is partly crystallised if its cations' strongest Bragg peak is over half a perfect crystal's. Glassy ones have 0.15 to 0.4 of it, and some lie between.", "The hybrid's gaps of these glasses can miss those of real films by about 2 eV either way. Silica's is 9.9 eV against a measured 8.9 (Afanas'ev and Stesmans, 2000).", "The quick quench leaves defects in some films, such as molecules of water, or silicon with under four anions."], "this_stack": {"electron_barrier_ev": -0.173, "hole_barrier_ev": 3.028, "r2scan_gap_at_one_k_point_ev": 1.016}, "mean_of_all_stacks": {"electron_barrier_ev": 0.052, "hole_barrier_ev": 2.803, "percent_with_a_gap": 100.0}, "partly_crystallised": false, "strongest_bragg_peak_of_the_cations": 0.254, "closest_pair_across_without_hydrogen": {"atoms": "Se–O", "angstrom": 2.78}, "hydrogens_on_no_anion": 0, "oxygens_with_two_or_more_hydrogens": 0, "quench_ps": 14.1, "structure_from_learned_potential": {"lattice_angstrom": [[11.46, 0.0, 0.0], [-5.73, 9.924, 0.0], [0.0, 0.0, 22.548]], "sites_fractional": [["Mo", 0.1877, 0.6648, 0.0605], ["Se", 0.8546, 0.3318, 0.9871], ["Se", 0.8553, 0.3301, 0.1338], ["Mo", 0.3531, 0.997, 0.0598], ["Se", 0.0205, 0.6644, 0.9874], ["Se", 0.022, 0.6645, 0.1348], ["Mo", 0.1865, 0.1632, 0.0611], ["Se", 0.8543, 0.8313, 0.9878], ["Se", 0.8542, 0.8317, 0.1349], ["Mo", 0.3545, 0.4985, 0.0603], ["Se", 0.0208, 0.1635, 0.9873], ["Se", 0.0215, 0.1656, 0.1344], ["Mo", 0.5213, 0.8318, 0.0609], ["Se", 0.188, 0.4981, 0.9868], ["Se", 0.188, 0.4983, 0.133], ["Mo", 0.5209, 0.3307, 0.0605], ["Se", 0.1846, 0.9951, 0.9878], ["Se", 0.1874, 0.9967, 0.134], ["Mo", 0.6884, 0.6651, 0.0613], ["Se", 0.353, 0.3297, 0.9881], ["Se", 0.3548, 0.3321, 0.1331], ["Mo", 0.8548, 0.9981, 0.0613], ["Se", 0.5222, 0.6662, 0.9879], ["Se", 0.5209, 0.6646, 0.1341], ["Mo", 0.6876, 0.1647, 0.0605], ["Se", 0.3547, 0.8306, 0.9866], ["Se", 0.3545, 0.8323, 0.1332], ["Mo", 0.856, 0.4979, 0.0616], ["Se", 0.521, 0.1649, 0.9865], ["Se", 0.5187, 0.1631, 0.1331], ["Mo", 0.0201, 0.83, 0.0614], ["Se", 0.6905, 0.4989, 0.9889], ["Se", 0.6873, 0.4968, 0.1346], ["Mo", 0.0215, 0.3312, 0.0602], ["Se", 0.6884, 0.998, 0.9875], ["Se", 0.6876, 0.9988, 0.1343], ["Ti", 0.0657, 0.905, 0.5135], ["O", 0.7123, 0.9404, 0.5444], ["O", 0.6672, 0.1104, 0.6035], ["O", 0.8159, 0.9204, 0.7977], ["O", 0.4623, 0.1253, 0.818], ["Ti", 0.5933, 0.2781, 0.4446], ["O", 0.2768, 0.8668, 0.7939], ["O", 0.8795, 0.8385, 0.4685], ["O", 0.2404, 0.1171, 0.7421], ["O", 0.0712, 0.9112, 0.8174], ["Ti", 0.222, 0.2368, 0.2845], ["Ti", 0.4944, 0.4822, 0.4978], ["O", 0.1891, 0.8578, 0.5539], ["Ti", 0.4187, 0.7173, 0.4124], ["O", 0.7811, 0.7042, 0.7221], ["Ti", 0.2479, 0.0298, 0.8063], ["O", 0.7266, 0.2142, 0.7596], ["O", 0.6158, 0.3402, 0.3552], ["Ti", 0.2575, 0.5438, 0.2908], ["Ti", 0.6243, 0.0204, 0.5047], ["O", 0.4056, 0.415, 0.5633], ["O", 0.2742, 0.1446, 0.8683], ["Ti", 0.2856, 0.735, 0.5619], ["O", 0.9252, 0.1125, 0.6759], ["O", 0.662, 0.0132, 0.314], ["Ti", 0.6971, 0.9227, 0.3706], ["O", 0.08, 0.8072, 0.4466], ["O", 0.2984, 0.4919, 0.8027], ["O", 0.0319, 0.4277, 0.4714], ["O", 0.5997, 0.335, 0.655], ["O", 0.432, 0.9017, 0.5396], ["Ti", 0.6477, 0.4948, 0.6872], ["O", 0.0989, 0.5861, 0.5865], ["O", 0.6704, 0.9493, 0.6992], ["O", 0.3112, 0.06, 0.3921], ["O", 0.0396, 0.1237, 0.2901], ["O", 0.8389, 0.0924, 0.4008], ["O", 0.5408, 0.7416, 0.3584], ["Ti", 0.0681, 0.6364, 0.4564], ["Ti", 0.0034, 0.1141, 0.369], ["O", 0.385, 0.6575, 0.5844], ["O", 0.0091, 0.0307, 0.5402], ["Ti", 0.3434, 0.799, 0.725], ["O", 0.5218, 0.4893, 0.888], ["O", 0.2655, 0.5513, 0.3737], ["Ti", 0.9359, 0.8125, 0.3909], ["O", 0.1838, 0.2826, 0.4814], ["Ta", 0.7713, 0.0224, 0.6302], ["Ti", 0.6412, 0.8498, 0.7713], ["O", 0.3875, 0.6999, 0.2566], ["O", 0.2642, 0.4033, 0.2581], ["Ta", 0.6235, 0.1587, 0.3211], ["Ti", 0.7844, 0.8148, 0.5368], ["Ti", 0.1474, 0.4388, 0.7587], ["O", 0.4547, 0.9856, 0.7146], ["O", 0.4232, 0.1142, 0.6106], ["O", 0.8211, 0.3841, 0.5847], ["O", 0.7156, 0.414, 0.8434], ["O", 0.108, 0.5431, 0.2707], ["Ta", 0.8216, 0.3918, 0.7862], ["O", 0.0483, 0.3001, 0.3891], ["Ti", 0.1805, 0.4234, 0.4419], ["Ti", 0.8978, 0.8244, 0.7863], ["O", 0.4555, 0.7299, 0.7315], ["O", 0.4381, 0.0463, 0.2983], ["Ti", 0.0947, 0.6262, 0.6688], ["O", 0.8069, 0.4902, 0.7274], ["Ti", 0.3545, 0.0199, 0.5459], ["Ti", 0.9987, 0.3921, 0.5966], ["O", 0.1767, 0.1939, 0.6298], ["O", 0.7909, 0.8611, 0.623], ["O", 0.3135, 0.1664, 0.2505], ["O", 0.2162, 0.8071, 0.2669], ["Ti", 0.7917, 0.5159, 0.5554], ["O", 0.9965, 0.4272, 0.8034], ["O", 0.6532, 0.6428, 0.5195], ["O", 0.4503, 0.3238, 0.4474], ["Ti", 0.4405, 0.5531, 0.7472], ["O", 0.5336, 0.1439, 0.5111], ["O", 0.0117, 0.4263, 0.6749], ["Ti", 0.286, 0.9195, 0.3411], ["Ti", 0.8776, 0.2794, 0.4227], ["O", 0.2386, 0.2548, 0.3642], ["O", 0.8196, 0.299, 0.3475], ["O", 0.1787, 0.6337, 0.7419], ["O", 0.8698, 0.5472, 0.2844], ["O", 0.2406, 0.6719, 0.4816], ["Ta", 0.0958, 0.1292, 0.7028], ["Ti", 0.8919, 0.7781, 0.6565], ["O", 0.6255, 0.3892, 0.5284], ["O", 0.5455, 0.4549, 0.7631], ["O", 0.8115, 0.6366, 0.3849], ["O", 0.7712, 0.1744, 0.4861], ["O", 0.579, 0.9392, 0.8151], ["O", 0.2761, 0.4802, 0.6938], ["O", 0.8159, 0.6882, 0.8406], ["O", 0.51, 0.5412, 0.6679], ["Ti", 0.6483, 0.541, 0.8307], ["Ti", 0.7934, 0.4705, 0.3601], ["Ti", 0.0973, 0.2074, 0.5575], ["O", 0.0112, 0.576, 0.3792], ["Ti", 0.3478, 0.4999, 0.617], ["Ti", 0.6055, 0.2331, 0.5927], ["O", 0.2465, 0.0788, 0.5066], ["O", 0.0732, 0.8247, 0.3365], ["O", 0.3976, 0.555, 0.4606], ["O", 0.6752, 0.2577, 0.2481], ["Ti", 0.0442, 0.6512, 0.302], ["O", 0.0139, 0.7207, 0.6744], ["O", 0.992, 0.9326, 0.7064], ["O", 0.5821, 0.8914, 0.4424], ["O", 0.2745, 0.7723, 0.6499], ["O", 0.5832, 0.1306, 0.4054], ["O", 0.9377, 0.207, 0.5759], ["O", 0.7778, 0.3876, 0.4393], ["O", 0.9313, 0.7896, 0.569], ["O", 0.7626, 0.5906, 0.6235], ["O", 0.0987, 0.259, 0.7554], ["O", 0.1702, 0.4031, 0.5827], ["O", 0.8466, 0.9006, 0.3539], ["Ti", 0.5629, 0.067, 0.7738], ["O", 0.93, 0.5926, 0.5042], ["O", 0.337, 0.8165, 0.379], ["Ti", 0.2655, 0.1659, 0.43], ["O", 0.5832, 0.6737, 0.8009], ["O", 0.0734, 0.0334, 0.4154], ["H", 0.3712, 0.1297, 0.2625], ["H", 0.4744, 0.7469, 0.2761], ["H", 0.2813, 0.7854, 0.25], ["H", 0.7465, 0.3507, 0.2457], ["H", 0.1968, 0.1495, 0.8813], ["H", 0.1994, 0.7882, 0.81], ["H", 0.4392, 0.4868, 0.8765], ["H", 0.5005, 0.2099, 0.8391]]}, "structure_after_r2scan": {"lattice_angstrom": [[11.46, 0.0, 0.0], [-5.73, 9.924, 0.0], [0.0, 0.0, 22.548]], "sites_fractional": [["Mo", 0.1989, 0.6833, 0.0592], ["Se", 0.8659, 0.3499, 0.9857], ["Se", 0.8661, 0.3492, 0.133], ["Mo", 0.3651, 0.0164, 0.0587], ["Se", 0.0317, 0.683, 0.9858], ["Se", 0.0322, 0.6822, 0.1339], ["Mo", 0.1975, 0.1813, 0.0605], ["Se", 0.8661, 0.8504, 0.986], ["Se", 0.8652, 0.8498, 0.134], ["Mo", 0.3662, 0.5169, 0.0591], ["Se", 0.0321, 0.1822, 0.9861], ["Se", 0.0318, 0.1834, 0.1339], ["Mo", 0.5328, 0.8504, 0.0594], ["Se", 0.1992, 0.5166, 0.9852], ["Se", 0.2001, 0.517, 0.1322], ["Mo", 0.5322, 0.3499, 0.0591], ["Se", 0.1968, 0.0142, 0.9865], ["Se", 0.199, 0.0151, 0.1338], ["Mo", 0.6995, 0.6837, 0.0596], ["Se", 0.362, 0.3461, 0.9873], ["Se", 0.3664, 0.3506, 0.1328], ["Mo", 0.8653, 0.0165, 0.06], ["Se", 0.5333, 0.6846, 0.9857], ["Se", 0.5329, 0.6833, 0.133], ["Mo", 0.6986, 0.183, 0.0593], ["Se", 0.3659, 0.8497, 0.9851], ["Se", 0.3663, 0.8515, 0.1322], ["Mo", 0.8662, 0.5163, 0.0599], ["Se", 0.5327, 0.1839, 0.9851], ["Se", 0.5303, 0.1824, 0.1322], ["Mo", 0.0314, 0.8487, 0.0603], ["Se", 0.701, 0.5176, 0.9867], ["Se", 0.6985, 0.516, 0.1335], ["Mo", 0.0328, 0.3498, 0.0593], ["Se", 0.6995, 0.0167, 0.9857], ["Se", 0.6983, 0.0168, 0.1336], ["Ti", 0.0659, 0.8884, 0.5145], ["O", 0.7061, 0.9458, 0.544], ["O", 0.6809, 0.1204, 0.6247], ["O", 0.8157, 0.9183, 0.7943], ["O", 0.4341, 0.1263, 0.8375], ["Ti", 0.6042, 0.2837, 0.4474], ["O", 0.3, 0.8849, 0.8016], ["O", 0.8695, 0.8382, 0.4633], ["O", 0.2355, 0.1078, 0.7433], ["O", 0.0657, 0.8984, 0.8165], ["Ti", 0.2435, 0.2564, 0.2938], ["Ti", 0.5018, 0.4836, 0.4971], ["O", 0.1946, 0.8563, 0.5561], ["Ti", 0.407, 0.6997, 0.4118], ["O", 0.7805, 0.6924, 0.7207], ["Ti", 0.234, 0.04, 0.8147], ["O", 0.689, 0.1961, 0.7779], ["O", 0.613, 0.3213, 0.3598], ["Ti", 0.2606, 0.5536, 0.2854], ["Ti", 0.621, 0.0227, 0.493], ["O", 0.4152, 0.4195, 0.563], ["O", 0.2225, 0.159, 0.8634], ["Ti", 0.2884, 0.7372, 0.5613], ["O", 0.9194, 0.0985, 0.6758], ["O", 0.642, 0.9913, 0.3159], ["Ti", 0.6828, 0.9001, 0.3692], ["O", 0.0662, 0.7951, 0.4471], ["O", 0.2907, 0.4821, 0.8021], ["O", 0.0511, 0.4239, 0.4576], ["O", 0.5898, 0.3319, 0.6564], ["O", 0.4399, 0.9108, 0.5364], ["Ti", 0.6433, 0.4919, 0.6896], ["O", 0.1094, 0.5794, 0.5864], ["O", 0.6619, 0.9153, 0.6965], ["O", 0.2991, 0.0584, 0.3868], ["O", 0.068, 0.1243, 0.292], ["O", 0.8185, 0.0678, 0.4003], ["O", 0.5294, 0.7215, 0.3581], ["Ti", 0.0734, 0.6091, 0.4513], ["Ti", 0.9768, 0.0773, 0.3625], ["O", 0.3849, 0.6568, 0.5839], ["O", 0.0098, 0.0136, 0.542], ["Ti", 0.3391, 0.8004, 0.7275], ["O", 0.5109, 0.485, 0.8878], ["O", 0.2548, 0.5471, 0.3685], ["Ti", 0.9261, 0.7927, 0.3922], ["O", 0.182, 0.2678, 0.4831], ["Ta", 0.7638, 0.0082, 0.632], ["Ti", 0.6364, 0.8484, 0.7751], ["O", 0.3861, 0.7132, 0.2529], ["O", 0.268, 0.4095, 0.2591], ["Ta", 0.6132, 0.1433, 0.3253], ["Ti", 0.7782, 0.8214, 0.5319], ["Ti", 0.1392, 0.4294, 0.7576], ["O", 0.463, 0.9868, 0.722], ["O", 0.4238, 0.1033, 0.6148], ["O", 0.8128, 0.3828, 0.584], ["O", 0.7172, 0.4212, 0.8483], ["O", 0.1056, 0.5428, 0.2661], ["Ta", 0.8067, 0.3785, 0.7911], ["O", 0.0352, 0.265, 0.3838], ["Ti", 0.1903, 0.3919, 0.4263], ["Ti", 0.8929, 0.8165, 0.7848], ["O", 0.4445, 0.7276, 0.7379], ["O", 0.431, 0.0368, 0.3012], ["Ti", 0.0989, 0.6207, 0.6687], ["O", 0.79, 0.4688, 0.729], ["Ti", 0.3613, 0.0233, 0.5474], ["Ti", 0.0021, 0.3869, 0.596], ["O", 0.1758, 0.1829, 0.6299], ["O", 0.7963, 0.8544, 0.6173], ["O", 0.3508, 0.2063, 0.2594], ["O", 0.208, 0.8072, 0.2648], ["Ti", 0.8075, 0.5303, 0.554], ["O", 0.9843, 0.4106, 0.7997], ["O", 0.6324, 0.663, 0.5164], ["O", 0.451, 0.3118, 0.4519], ["Ti", 0.4339, 0.5521, 0.7485], ["O", 0.5549, 0.1646, 0.5201], ["O", 0.0115, 0.4199, 0.674], ["Ti", 0.2729, 0.9085, 0.3406], ["Ti", 0.8783, 0.2643, 0.4201], ["O", 0.2709, 0.2993, 0.3744], ["O", 0.8144, 0.2791, 0.3465], ["O", 0.1727, 0.6365, 0.7444], ["O", 0.8589, 0.5326, 0.2821], ["O", 0.2487, 0.681, 0.4817], ["Ta", 0.0922, 0.1169, 0.7016], ["Ti", 0.8843, 0.7641, 0.6527], ["O", 0.6548, 0.4427, 0.5097], ["O", 0.5399, 0.4533, 0.7652], ["O", 0.8011, 0.617, 0.3866], ["O", 0.7811, 0.1743, 0.488], ["O", 0.5758, 0.934, 0.8233], ["O", 0.2717, 0.487, 0.6927], ["O", 0.8094, 0.6883, 0.8405], ["O", 0.5035, 0.5392, 0.6704], ["Ti", 0.6419, 0.5384, 0.8329], ["Ti", 0.7955, 0.4602, 0.3577], ["Ti", 0.0943, 0.1955, 0.5575], ["O", 0.0052, 0.5667, 0.3726], ["Ti", 0.3496, 0.5001, 0.6171], ["Ti", 0.613, 0.2244, 0.6038], ["O", 0.2493, 0.07, 0.5043], ["O", 0.062, 0.8122, 0.3362], ["O", 0.3865, 0.5381, 0.4541], ["O", 0.6669, 0.234, 0.2519], ["Ti", 0.0362, 0.6445, 0.2962], ["O", 0.0025, 0.6991, 0.6659], ["O", 0.9912, 0.9193, 0.7022], ["O", 0.5703, 0.8747, 0.4402], ["O", 0.2766, 0.7729, 0.6508], ["O", 0.5828, 0.1164, 0.4147], ["O", 0.9409, 0.203, 0.5741], ["O", 0.7903, 0.3817, 0.4372], ["O", 0.9151, 0.7562, 0.5607], ["O", 0.7457, 0.5815, 0.622], ["O", 0.0975, 0.2533, 0.7512], ["O", 0.1713, 0.3925, 0.5844], ["O", 0.8385, 0.8841, 0.3494], ["Ti", 0.524, 0.0477, 0.7934], ["O", 0.9525, 0.5765, 0.5046], ["O", 0.3225, 0.8057, 0.3785], ["Ti", 0.2663, 0.165, 0.4312], ["O", 0.5812, 0.6732, 0.8005], ["O", 0.0727, 0.0398, 0.4118], ["H", 0.385, 0.1449, 0.2679], ["H", 0.4793, 0.7685, 0.2642], ["H", 0.2758, 0.7933, 0.2449], ["H", 0.7434, 0.3202, 0.2413], ["H", 0.1419, 0.1573, 0.8771], ["H", 0.2507, 0.815, 0.8307], ["H", 0.4222, 0.4672, 0.8754], ["H", 0.4783, 0.2142, 0.8561]]}, "definitions": "The barrier for holes is the channel's valence edge less the insulator's, and that for electrons is the insulator's conduction edge less the channel's. By our own rule, the glass's valence edge passes over one filled level for every 20 anions, which in oxides usually puts it 0.2 to 0.7 eV under the highest, and with nitrogen can put it further. Its conduction edge passes over up to as many empty levels that are spread over fewer than ten atoms.", "run_times": ["r²SCAN and HSE06 on the channel in our DFT code, 2 runs (3 to 12 atoms): 10 to 58 s each on 16 vCPUs (AMD EPYC).", "melt, quench and vibrations of the glass with PET-MAD, 6 runs (107 atoms): 2,342 to 2,543 s each on 4 vCPUs (AMD EPYC).", "r²SCAN relaxation of the glass in our DFT code, 6 runs (107 atoms): 296 to 766 s each on 16 vCPUs (AMD EPYC).", "levels of the glass in our DFT code, once with HSE06 and twice with dielectric-dependent PBE0, 6 runs (107 atoms): 340 to 568 s each on 16 vCPUs (AMD EPYC, Intel Xeon).", "melt and quench of the film with PET-MAD, 16 runs (134 atoms): 2,154 to 2,543 s each on 4 vCPUs (AMD EPYC, Intel Xeon).", "relaxation of the sheet on the film with PET-MAD and D3, 16 runs (170 atoms): 380 to 1,174 s each on 4 vCPUs (AMD EPYC, Intel Xeon).", "r²SCAN+rVV10 relaxation of the stack in our DFT code, 16 runs (170 atoms): 89 to 233 s each on 16 vCPUs (AMD EPYC, Intel Xeon)."]}